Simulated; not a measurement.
{"material": "SrZr₀.₂₅Sn₀.₇₅O₃/LaAl₀.₇₅In₀.₂₅O₃ on KTaO₃(001)", "family": "junctions of perovskite oxides", "design": {"substrate": "KTaO3", "face": "001", "first": "SrZr0.25Sn0.75O3", "second": "LaAl0.75In0.25O3"}, "junction": "SrZr₀.₂₅Sn₀.₇₅O₃/LaAl₀.₇₅In₀.₂₅O₃ on KTaO₃(001)", "structure": "perovskite", "substrate": "KTaO₃", "face": "(001)", "method": {"program": "dft", "version": "0.2.0 for most permittivities and relaxations of superlattices", "settings": "PAW at 520 eV. Each layer is relaxed in r²SCAN as a strained bulk crystal. Its band edges are those of a dielectric-dependent hybrid, which is PBE0 with its share of exact exchange set once to the inverse of the layer's electronic permittivity in r²SCAN. r²SCAN adds the shifts from a finer k-mesh and from spin–orbit coupling. The potentials at the atoms of an r²SCAN superlattice line up the two layers, whose middles are held while the interfaces relax, and the barriers are the mean of its two interfaces'."}, "check_against_measurements": {"summary": "The barrier for holes was compared with five measured junctions (Schafranek et al., 2011; Treske et al., 2015; Baniecki et al., 2017; Kim et al., 2019; Hoffmann et al., 2026), which are too few for a verdict. Two of the five are photoemission values that their authors think 0.3 and 0.4 eV too small, and two more junctions were left out since laboratories disagree. Its mean error was 0.58 eV in a value, more than the measured values' mean size of 0.34 eV, and 0.43 eV in a change between two junctions, which beats predicting no change (0.73 eV) only through one of the five. Two barriers calculated as 1.1 eV were measured as 0.16 and 0.30 eV, and one calculated as −0.54 eV as 0.15 eV. HSE06, which hadn't been chosen beforehand, did better on the same five, with 0.37 eV in a value and 0.16 eV in a change. The barrier for electrons did worse than predicting no change, with a mean error of 1.2 eV on six junctions, whose values were derived from valence offsets and gaps, or from tunnelling fits that their authors call underestimates (Kim et al., 2017 and 2019; Cho et al., 2021). Alloys and the gaps are unchecked.", "properties": {"barrier for holes": {"bar": "missed, with too few cases, an error in a change of 0.43 eV, against a bar of 0.35 and 0.73 for predicting no change, and an error in a value of 0.58 eV, against a bar of 0.17", "least_change_taken_as_resolved": "0.75 eV"}}, "failed": {"barrier for electrons": "an error in a change of 0.83 eV, against a bar of 0.13 and 0.27 for predicting no change"}}, "warnings": "An alloy is one small ordered cell, the interfaces are undoped, and the atoms don't vibrate. Whether a layer could be grown, or would relax its strain, separate or take another structure, is untested. Each bulk layer keeps a centre of inversion, so a ferroelectric is calculated unpolarised. The superlattice's free planes can polarise. In five junctions with a titanate, barring their moves in the plane changed the r²SCAN line-up by up to 0.05 eV. Relaxed in the DFT code's r²SCAN, eleven alloys' lattice constants lay from 0.1% below to 0.8% above the interpolated ones, so an alloy's strains can be out by that much. Two B cations in equal amounts are in rock-salt order, whose gap may be far from a random alloy's. The layers share an AO plane at one interface and a BO₂ plane at the other, and the barriers are the mean of the two. Those planes leave no charge even where the cations' valences differ, so any electron gas is left out.", "definitions": "The barrier for electrons is the second layer's conduction edge less the first's, and that for holes is the first's valence edge less the second's. Of the four methods, the last is the result, and the only one that the check against measurements speaks of. The substrate only sets the lattice in the plane. Strain is positive under tension, against a lattice that in an alloy is interpolated linearly between calculated ones.", "barriers_from_the_first_layer_into_the_second_eV": {"r²SCAN": {"electrons": 1.234, "holes": -0.554}, "HSE06": {"electrons": 1.376, "holes": -0.59}, "dielectric-dependent hybrid": {"electrons": 1.315, "holes": -0.75}, "that hybrid with spin–orbit coupling": {"electrons": 1.316, "holes": -0.753}}, "calculated_alignment": "staggered (type II)", "layers": [{"material": "SrZr₀.₂₅Sn₀.₇₅O₃", "is_an_ordered_model_of_an_alloy": true, "strains_along_the_cell_vectors_in_the_plane_percent": [-1.78, -1.78], "principal_strains_in_the_plane_percent": [-1.78, -1.78], "strain_along_the_growth_percent": 1.45, "mean_bonds_A": {"Zr–O": 2.074, "Sn–O": 2.05}, "mean_B_O_B_angles_degrees": {"in the plane": 156.1, "across the plane": 161.5}, "electronic_permittivity_r2scan": 3.96, "share_of_exact_exchange": 0.253, "orbitals_of_the_edges_r2scan": {"valence": {"O 2p": 0.992}, "conduction": {"O 2s": 0.237, "O 2p": 0.195, "Zr 5s": 0.027, "Zr 4d": 0.008, "Sn 5s": 0.405, "Sr 4s": 0.009, "Sr 5s": 0.115}}, "gap_eV": {"r²SCAN": 3.856, "HSE06": 4.824, "dielectric-dependent hybrid": 5.597, "that hybrid with spin–orbit coupling": 5.602}, "structure_before_relaxing_A": {"symbols": ["O", "O", "O", "O", "O", "O", "O", "O", "O", "O", "O", "O", "Zr", "Sn", "Sn", "Sn", "Sr", "Sr", "Sr", "Sr"], "cell": [[5.643, 0.0, 0.0], [0.0, 5.643, 0.0], [0.0, 0.0, 8.212802]], "positions": [[1.269675, 1.551825, -0.205311], [4.091175, 1.269675, 0.205311], [1.551825, 4.373325, -0.205311], [4.373325, 4.091175, 0.205311], [0.282162, 0.0, 2.053201], [2.539338, 2.8215, 2.053201], [1.269675, 1.551825, 4.311712], [4.091175, 1.269675, 3.90109], [1.551825, 4.373325, 4.311712], [4.373325, 4.091175, 3.90109], [-0.282162, 0.0, 6.159602], [3.103662, 2.8215, 6.159602], [0.0, 0.0, 0.0], [2.8215, 2.8215, 0.0], [0.0, 0.0, 4.106401], [2.8215, 2.8215, 4.106401], [2.8215, 0.0, 2.053201], [0.0, 2.8215, 2.053201], [2.8215, 0.0, 6.159602], [0.0, 2.8215, 6.159602]]}, "structure_after_relaxing_A": {"symbols": ["O", "O", "O", "O", "O", "O", "O", "O", "O", "O", "O", "O", "Zr", "Sn", "Sn", "Sn", "Sr", "Sr", "Sr", "Sr"], "cell": [[5.643, 0.0, 0.0], [0.0, 5.643, 0.0], [-0.001756, 0.021585, 8.242679]], "positions": [[1.173806, 1.692076, 7.997369], [3.969055, 1.173263, 0.244162], [1.67219, 4.491322, 7.998517], [4.467439, 3.972509, 0.24531], [0.316621, 0.06272, 2.079855], [2.477913, 2.895925, 2.071073], [1.18545, 1.646449, 4.38688], [4.004747, 1.197829, 3.850528], [1.636497, 4.466756, 4.392151], [4.455795, 4.018137, 3.855799], [5.324624, -0.041135, 6.162823], [3.163331, 2.76866, 6.171605], [0.0, 0.0, -0.0], [2.8215, 2.8215, -0.0], [-0.000878, 0.010793, 4.121339], [2.820622, 2.832293, 4.121339], [2.841189, -0.145983, 2.076613], [-0.030985, 2.683147, 2.079686], [2.800055, 0.167568, 6.166065], [0.029229, 2.981438, 6.162993]]}}, {"material": "LaAl₀.₇₅In₀.₂₅O₃", "is_an_ordered_model_of_an_alloy": true, "strains_along_the_cell_vectors_in_the_plane_percent": [2.94, 2.94], "principal_strains_in_the_plane_percent": [2.94, 2.94], "strain_along_the_growth_percent": -1.73, "mean_bonds_A": {"In–O": 2.135, "Al–O": 1.953}, "mean_B_O_B_angles_degrees": {"in the plane": 160.2, "across the plane": 157.8}, "electronic_permittivity_r2scan": 4.38, "share_of_exact_exchange": 0.228, "orbitals_of_the_edges_r2scan": {"valence": {"O 2p": 0.937, "La 5p": 0.011, "La 5d": 0.037, "La 4f": 0.01}, "conduction": {"O 2s": 0.03, "O 2p": 0.059, "La 5d": 0.61, "La 4f": 0.295}}, "gap_eV": {"r²SCAN": 4.535, "HSE06": 5.61, "dielectric-dependent hybrid": 6.161, "that hybrid with spin–orbit coupling": 6.165}, "structure_before_relaxing_A": {"symbols": ["O", "O", "O", "O", "O", "O", "O", "O", "O", "O", "O", "O", "In", "Al", "Al", "Al", "La", "La", "La", "La"], "cell": [[5.643, 0.0, 0.0], [0.0, 5.643, 0.0], [0.0, 0.0, 7.618529]], "positions": [[1.269675, 1.551825, -0.190481], [4.091175, 1.269675, 0.190481], [1.551825, 4.373325, -0.190481], [4.373325, 4.091175, 0.190481], [0.282124, 0.0, 1.904632], [2.539376, 2.8215, 1.904632], [1.269675, 1.551825, 3.999746], [4.091175, 1.269675, 3.618784], [1.551825, 4.373325, 3.999746], [4.373325, 4.091175, 3.618784], [-0.282124, 0.0, 5.713897], [3.103624, 2.8215, 5.713897], [0.0, 0.0, 0.0], [2.8215, 2.8215, 0.0], [0.0, 0.0, 3.809265], [2.8215, 2.8215, 3.809265], [2.8215, 0.0, 1.904632], [0.0, 2.8215, 1.904632], [2.8215, 0.0, 5.713897], [0.0, 2.8215, 5.713897]]}, "structure_after_relaxing_A": {"symbols": ["O", "O", "O", "O", "O", "O", "O", "O", "O", "O", "O", "O", "In", "Al", "Al", "Al", "La", "La", "La", "La"], "cell": [[5.643, 0.0, 0.0], [0.0, 5.643, 0.0], [0.026492, -0.044262, 7.617672]], "positions": [[1.265603, 1.71393, 7.368108], [3.878519, 1.227952, 0.237496], [1.790973, 4.370786, 7.380176], [4.403889, 3.884809, 0.249564], [0.389218, 0.016709, 2.040122], [2.471147, 2.872422, 1.93905], [1.431362, 1.400213, 4.054151], [4.245225, 1.395764, 3.556266], [1.424267, 4.202975, 4.061406], [4.238131, 4.198525, 3.563521], [5.280274, -0.06097, 5.577549], [3.198345, 2.726317, 5.678622], [0.0, 0.0, 0.0], [2.8215, 2.8215, -0.0], [0.013246, -0.022131, 3.808836], [2.834746, 2.799369, 3.808836], [2.834099, -0.125694, 1.960047], [0.020938, 2.734548, 1.968207], [2.835394, 0.081432, 5.657625], [0.005554, 2.86419, 5.649465]]}}], "superlattice": {"thicknesses_A": {"LaAl₀.₇₅In₀.₂₅O₃": 20.9, "SrZr₀.₂₅Sn₀.₇₅O₃": 26.8}, "atoms_held": [1, 3, 6, 8, 11, 14, 17, 20, 23, 26, 29, 31, 34, 36, 39, 42, 45, 48, 51, 53, 56, 59, 63, 66, 70, 73, 76, 79, 82, 85, 89, 92, 95, 98, 102, 105, 108, 111, 115, 118], "structure_before_relaxing_A": {"symbols": ["O", "O", "O", "O", "O", "O", "O", "O", "O", "O", "O", "O", "O", "O", "O", "O", "O", "O", "O", "O", "O", "O", "O", "O", "O", "O", "O", "O", "O", "O", "O", "O", "O", "In", "In", "In", "Al", "Al", "Al", "Al", "Al", "Al", "Al", "Al", "La", "La", "La", "La", "La", "La", "La", "La", "La", "La", "La", "O", "O", "O", "O", "O", "O", "O", "O", "O", "O", "O", "O", "O", "O", "O", "O", "O", "O", "O", "O", "O", "O", "O", "O", "O", "O", "O", "O", "O", "O", "O", "O", "O", "O", "O", "O", "O", "O", "O", "Zr", "Zr", "Zr", "Sn", "Sn", "Sn", "Sn", "Sn", "Sn", "Sn", "Sn", "Sn", "Sn", "Sr", "Sr", "Sr", "Sr", "Sr", "Sr", "Sr", "Sr", "Sr", "Sr", "Sr", "Sr", "Sr"], "cell": [[5.643, 0.0, 0.0], [0.0, 5.643, 0.0], [0.067146, -0.051569, 47.737305]], "positions": [[1.306257, 1.706623, 47.487741], [1.265603, 1.71393, 7.368108], [1.292095, 1.669668, 14.98578], [3.905011, 1.18369, 7.855168], [3.931503, 1.139428, 15.47284], [1.831627, 4.363479, 47.499809], [1.790973, 4.370786, 7.380176], [1.817465, 4.326524, 14.997848], [4.430381, 3.840547, 7.867236], [4.456873, 3.796285, 15.484908], [0.389218, 0.016709, 2.040122], [0.41571, 5.615447, 9.657794], [0.442202, 5.571185, 17.275466], [2.471147, 2.872422, 1.93905], [2.497639, 2.82816, 9.556722], [2.524131, 2.783898, 17.174394], [1.431362, 1.400213, 4.054151], [1.457854, 1.355951, 11.671823], [1.484346, 1.311689, 19.289495], [4.245225, 1.395764, 3.556266], [4.271717, 1.351502, 11.173938], [4.298209, 1.30724, 18.79161], [1.424267, 4.202975, 4.061406], [1.450759, 4.158713, 11.679078], [1.477251, 4.114451, 19.29675], [4.238131, 4.198525, 3.563521], [4.264623, 4.154263, 11.181193], [4.291115, 4.110001, 18.798865], [5.280274, 5.58203, 5.577549], [5.306766, 5.537768, 13.195221], [3.198345, 2.726317, 5.678622], [3.224837, 2.682055, 13.296294], [3.251329, 2.637793, 20.913966], [-0.0, -0.0, 0.0], [0.026492, 5.598738, 7.617672], [0.052984, 5.554476, 15.235344], [2.847992, 2.777238, 7.617672], [2.874484, 2.732976, 15.235344], [0.013246, 5.620869, 3.808836], [0.039738, 5.576607, 11.426508], [0.06623, 5.532345, 19.04418], [2.834746, 2.799369, 3.808836], [2.861238, 2.755107, 11.426508], [2.88773, 2.710845, 19.04418], [2.834099, 5.517306, 1.960047], [2.860591, 5.473044, 9.577719], [2.887083, 5.428782, 17.195391], [0.020938, 2.734548, 1.968207], [0.04743, 2.690286, 9.585879], [0.073922, 2.646024, 17.203551], [2.835394, 0.081432, 5.657625], [2.861886, 0.03717, 13.275297], [5.648554, 2.86419, 5.649465], [0.032046, 2.819928, 13.267137], [0.058538, 2.775666, 20.884809], [1.247976, 1.554167, 22.763958], [1.24622, 1.575752, 31.006637], [1.244464, 1.597337, 39.249316], [4.041469, 1.056939, 23.25343], [4.039713, 1.078524, 31.496109], [4.037957, 1.100109, 39.738788], [3.969055, 1.173263, 0.244162], [1.74636, 4.353413, 22.765106], [1.744604, 4.374998, 31.007785], [1.742848, 4.396583, 39.250464], [4.539853, 3.856185, 23.254578], [4.538097, 3.87777, 31.497257], [4.536341, 3.899355, 39.739936], [4.467439, 3.972509, 0.24531], [0.389035, 5.589396, 25.089123], [0.387279, -0.032019, 33.331802], [0.385523, -0.010434, 41.574481], [2.550327, 2.779601, 25.080341], [2.548571, 2.801186, 33.32302], [2.546815, 2.822771, 41.565699], [1.257864, 1.530125, 27.396148], [1.256108, 1.55171, 35.638827], [1.254352, 1.573295, 43.881506], [4.077161, 1.081505, 26.859796], [4.075405, 1.10309, 35.102475], [4.073649, 1.124675, 43.345154], [1.708911, 4.350432, 27.401419], [1.707155, 4.372017, 35.644098], [1.705399, 4.393602, 43.886777], [4.528209, 3.901813, 26.865067], [4.526453, 3.923398, 35.107746], [4.524697, 3.944983, 43.350425], [5.398794, 5.463956, 20.929412], [5.397038, 5.485541, 29.172091], [5.395282, 5.507126, 37.41477], [5.393526, 5.528711, 45.657449], [3.235745, 2.652336, 29.180873], [3.233989, 2.673921, 37.423552], [3.232233, 2.695506, 45.666231], [0.072414, 5.526676, 23.009268], [0.070658, 5.548261, 31.251947], [0.068902, 5.569846, 39.494626], [2.893914, 2.705176, 23.009268], [2.892158, 2.726761, 31.251947], [2.890402, 2.748346, 39.494626], [2.8215, 2.8215, 0.0], [0.071536, 5.537469, 27.130607], [0.06978, 5.559054, 35.373286], [0.068024, 5.580639, 43.615965], [2.893036, 2.715969, 27.130607], [2.89128, 2.737554, 35.373286], [2.889524, 2.759139, 43.615965], [2.913603, 5.380693, 25.085881], [2.911847, 5.402278, 33.32856], [2.910091, 5.423863, 41.571239], [0.041429, 2.566823, 25.088954], [5.682673, 2.588408, 33.331633], [5.680917, 2.609993, 41.574312], [2.874225, 0.029659, 20.932654], [2.872469, 0.051244, 29.175333], [2.870713, 0.072829, 37.418012], [2.868957, 0.094414, 45.660691], [0.101643, 2.865114, 29.172261], [0.099887, 2.886699, 37.41494], [0.098131, 2.908284, 45.657619]]}, "structure_after_relaxing_A": {"symbols": ["O", "O", "O", "O", "O", "O", "O", "O", "O", "O", "O", "O", "O", "O", "O", "O", "O", "O", "O", "O", "O", "O", "O", "O", "O", "O", "O", "O", "O", "O", "O", "O", "O", "In", "In", "In", "Al", "Al", "Al", "Al", "Al", "Al", "Al", "Al", "La", "La", "La", "La", "La", "La", "La", "La", "La", "La", "La", "O", "O", "O", "O", "O", "O", "O", "O", "O", "O", "O", "O", "O", "O", "O", "O", "O", "O", "O", "O", "O", "O", "O", "O", "O", "O", "O", "O", "O", "O", "O", "O", "O", "O", "O", "O", "O", "O", "O", "Zr", "Zr", "Zr", "Sn", "Sn", "Sn", "Sn", "Sn", "Sn", "Sn", "Sn", "Sn", "Sn", "Sr", "Sr", "Sr", "Sr", "Sr", "Sr", "Sr", "Sr", "Sr", "Sr", "Sr", "Sr", "Sr"], "cell": [[5.643, 0.0, 0.0], [0.0, 5.643, 0.0], [0.067146, -0.051569, 47.737305]], "positions": [[1.169314, 1.759711, 47.499517], [1.265603, 1.71393, 7.368108], [1.28593, 1.6799, 14.992464], [3.905011, 1.18369, 7.855168], [3.917034, 1.12187, 15.470116], [1.888262, 4.522636, 47.511004], [1.790973, 4.370786, 7.380176], [1.830298, 4.33652, 15.018183], [4.430381, 3.840547, 7.867236], [4.475776, 3.781522, 15.47137], [0.384876, 0.04551, 2.034549], [0.41571, 5.615447, 9.657794], [0.416934, 5.584182, 17.287244], [2.453584, 2.865549, 2.015652], [2.497639, 2.82816, 9.556722], [2.560438, 2.776066, 17.171449], [1.427314, 1.405046, 4.083277], [1.457854, 1.355951, 11.671823], [1.466101, 1.332129, 19.259148], [4.229778, 1.388565, 3.592324], [4.271717, 1.351502, 11.173938], [4.32484, 1.338532, 18.861656], [1.428569, 4.212171, 4.083209], [1.450759, 4.158713, 11.679078], [1.42667, 4.071015, 19.248036], [4.239953, 4.188924, 3.590264], [4.264623, 4.154263, 11.181193], [4.287715, 4.126675, 18.841195], [5.27864, 5.57467, 5.584445], [5.306766, 5.537768, 13.195221], [3.195328, 2.731044, 5.702053], [3.224837, 2.682055, 13.296294], [3.2209, 2.697588, 20.921562], [0.01105, 0.008032, -0.096098], [0.026492, 5.598738, 7.617672], [0.052139, 5.555983, 15.241603], [2.847992, 2.777238, 7.617672], [2.883965, 2.732968, 15.23769], [0.014171, 5.605763, 3.812796], [0.039738, 5.576607, 11.426508], [0.074414, 5.541012, 19.081683], [2.832085, 2.802104, 3.864068], [2.861238, 2.755107, 11.426508], [2.864707, 2.701004, 19.03722], [2.820319, 5.526263, 2.011129], [2.860591, 5.473044, 9.577719], [2.881918, 5.440324, 17.221456], [0.002955, 2.689114, 2.007651], [0.04743, 2.690286, 9.585879], [0.089803, 2.655696, 17.205771], [2.838564, 0.082641, 5.676537], [2.861886, 0.03717, 13.275297], [5.647919, 2.867165, 5.668124], [0.032046, 2.819928, 13.267137], [0.038297, 2.756773, 20.787017], [1.168174, 1.625312, 22.709671], [1.24622, 1.575752, 31.006637], [1.250498, 1.590291, 39.224325], [3.998626, 1.02184, 23.196634], [4.039713, 1.078524, 31.496109], [4.045118, 1.105356, 39.726342], [3.924624, 1.175439, 0.311019], [1.765709, 4.382371, 22.783505], [1.744604, 4.374998, 31.007785], [1.737765, 4.390292, 39.227811], [4.575221, 3.81042, 23.176767], [4.538097, 3.87777, 31.497257], [4.530478, 3.904921, 39.727379], [4.492017, 3.925099, 0.316288], [0.37157, 5.601333, 25.068299], [0.387279, -0.032019, 33.331802], [0.404491, -0.005541, 41.547071], [2.565406, 2.762415, 25.051987], [2.548571, 2.801186, 33.32302], [2.527727, 2.822993, 41.531804], [1.250562, 1.536559, 27.378173], [1.256108, 1.55171, 35.638827], [1.268737, 1.570014, 43.857937], [4.067929, 1.075279, 26.856672], [4.075405, 1.10309, 35.102475], [4.087136, 1.14299, 43.279649], [1.712701, 4.35538, 27.371593], [1.707155, 4.372017, 35.644098], [1.707916, 4.387215, 43.85234], [4.528466, 3.898982, 26.846223], [4.526453, 3.923398, 35.107746], [4.514354, 3.954904, 43.277129], [5.456395, 5.483016, 20.919103], [5.401971, 5.482695, 29.162552], [5.395282, 5.507126, 37.41477], [5.342937, 5.494725, 45.567043], [3.229401, 2.65684, 29.172219], [3.233989, 2.673921, 37.423552], [3.254058, 2.68694, 45.62492], [0.066072, 5.515999, 22.975178], [0.070658, 5.548261, 31.251947], [0.071706, 5.568803, 39.482055], [2.880366, 2.696067, 22.971157], [2.892158, 2.726761, 31.251947], [2.889089, 2.747165, 39.48095], [2.825097, 2.835615, -0.070419], [0.068031, 5.538868, 27.116384], [0.06978, 5.559054, 35.373286], [0.070107, 5.583003, 43.574348], [2.89245, 2.714091, 27.116531], [2.89128, 2.737554, 35.373286], [2.893325, 2.761219, 43.567785], [2.905649, 5.377719, 25.07339], [2.911847, 5.402278, 33.32856], [2.914779, 5.418742, 41.541834], [0.040837, 2.568667, 25.065671], [5.682673, 2.588408, 33.331633], [5.679356, 2.604276, 41.541788], [2.895196, -0.07006, 20.844033], [2.870467, 0.048888, 29.168527], [2.870713, 0.072829, 37.418012], [2.871456, 0.106142, 45.601339], [0.100543, 2.863879, 29.167489], [0.099887, 2.886699, 37.41494], [0.099058, 2.933208, 45.599236]]}}, "run_times": ["r²SCAN relaxation of a strained layer in the DFT code, 4 runs (20 atoms): 57 to 101 s each on 16 vCPUs (Intel Xeon).", "r²SCAN bands and permittivity of a strained layer in the DFT code, 2 runs (20 atoms): 108 to 210 s each on 16 vCPUs (AMD EPYC, Intel Xeon).", "r²SCAN, HSE06, dielectric-dependent hybrid and spin–orbit levels of a strained layer in the DFT code, 2 runs (20 atoms): 205 to 318 s each on 16 vCPUs (Intel Xeon).", "r²SCAN relaxation of the superlattice (120 atoms): 334 s on 16 vCPUs (Intel Xeon)."]}